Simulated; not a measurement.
{"formula": "K3CoO3", "space_group": "P6_3/m", "property": "magnetic ground state among collinear orders", "method": {"name": "r²SCAN+U (U = 2.3 eV on Co)", "program": "dft", "known_error": "On oxides and halides with a U in our tests, it told rightly whether a magnet has a net moment or is an antiferromagnet in 158 of 184, missed measured ordered moments by 0.3 μB on average, and gave an order to 10 of 11 that really have none. Its competing phases and elements may have used any of our builds. Put on one zero, their energies agreed within 0.13 meV per atom in nine of ten, but about one magnetic run in fifty ended in another state."}, "notes": ["The moments are spins alone, and a site's is that within a sphere whose radius is about 0.4 of its atom's shortest bond.", "In our tests on oxides, the gap in r²SCAN with a U missed measured ones by 0.5 eV on average, and was about as often too wide as too narrow."], "caution": "Some of these results are doubtful; see the notes after them.", "values": {"magnetic_order": "ferromagnetic", "kind_of_order_is_decided_in_this_method": true, "net_moment_μB_per_formula_unit": 4.0, "magnetisation_T": 0.33, "site_moments_μB": {"Co": 2.65, "O": 0.32}, "list_of_orders": [{"order": "parallel spins", "energy_meV_per_magnetic_atom": 0}, {"order": "spins opposed in 1/3 of the Co–Co pairs at 5.21 Å", "energy_meV_per_magnetic_atom": 1.5}, {"order": "spins opposed in half of the Co–Co pairs at 5.21 Å", "energy_meV_per_magnetic_atom": 1.7}, {"order": "spins opposed in 2/3 of the Co–Co pairs at 5.21 Å", "energy_meV_per_magnetic_atom": 3.0}, {"order": "spins opposed in all of the Co–Co pairs at 5.21 Å", "energy_meV_per_magnetic_atom": 4.4}]}, "structure": {"cell": {"a": 7.679, "c": 5.488}, "sites": [["K", "6h", 0.3642, 0.0953, 0.25], ["Co", "2c", "1/3", "2/3", 0.25], ["O", "6h", 0.1189, 0.696, 0.25]], "relaxed_in": "r²SCAN+U (U = 2.3 eV on Co)", "starting_structure": "a calculated one, made by putting other elements into a structure from the Materials Project or the Crystallography Open Database and relaxing it with the learned potential PET-OMat"}, "ground_state": {"method": "r²SCAN+U", "program": "dft", "energy_above_hull_meV_per_atom": 13}, "notes_on_the_results": {"notes": ["By their coarse meshes of k-points, the list's energies can be several meV off.", "The crystal lies 13 meV per atom above another structure of this formula, one built by analogy with a form of K₃MnO₃, in space group C2/m.", "This is the lowest state found from six collinear starts. The list's distances and energies, per Co, are from rougher runs with fewer k-points, on the structure relaxed from parallel spins. With the full k-points, and relaxed only where that promised a gain, the best other state lies 1.5 meV per Co higher. The list leaves out the state without moments, which lies at +1917.", "The electrons with a U may settle in several states, and this is the lowest that a search found in this cell."]}}